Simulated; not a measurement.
{"step": "CHCHCCHC* + O* → CCHCCHC* + OH*", "face": "Ni(111)", "about": "Part of a network of reactions for the thermal atomic layer deposition of Ni on itself. The slab was cut from the crystal at rev-vdW-DF2's lattice (a = 3.497 Å), and is 6.1 Å thick, with its lowest 50% of atoms held. It's a magnet in rev-vdW-DF2, with up to 0.7 μB on an atom, and the learned potentials that proposed its structures take no spin. In rev-vdW-DF2's tests of this slab with Cl, CO and an adatom, a finer k-mesh than the energies' moved an energy of adsorption by up to 0.01 eV (0.8%), a wider cell (where the site was the same) by 0.007 eV (0.4%), and more held layers by 0.01 eV (0.6%), where the percentages are of those energies' mean size. r²SCAN+rVV10 makes the clean slab a stronger magnet than rev-vdW-DF2 does (0.81 μB an atom against 0.65), and can stand apart on it: counted from CH₄ and H₂, it puts a C atom 0.48 eV higher, against at most 0.13 on the pure metals without spin.", "method": "Plane-wave PAW DFT in our DFT code. rev-vdW-DF2 made the structures and vibrations, from starts that learned potentials proposed, and r²SCAN+rVV10, optB88-vdW and RPBE are single points on those structures. optB88-vdW is close kin to rev-vdW-DF2, so their agreement shows little, and RPBE has no dispersion, so it binds large fragments too weakly. A star marks what is adsorbed. Each fragment is alone in its cell on a clean face, where a film that grows is crowded and rough. Energies are electronic, with no zero-point energy unless they say so. The slab is Ni64, with its lowest 32 atoms held, in a cell of 0.85 nm² by 22.5 Å, with a dipole correction. Its k-mesh is 2×2 shifted for structures and 3×3 shifted for energies, which are extrapolated from a Gaussian smearing of 0.2 eV. Each energy had a search for lower electronic states. rev-vdW-DF2's also tested for a magnet, and the other methods have spin only where it found one. Wavenumbers are with the slab held still, so by the reduced mass the stretch of a bond to one of its atoms is too low, by up to about half where that atom is much the lighter. Reactants and products are each at their lowest found, and apart, from runs that aren't among those timed here. Atoms count as bonded within 1.22 times the sum of their covalent radii plus 0.1 Å, and hollows of different stacking aren't told apart.", "search": "The learned potential PET-MAD began 18 scans and 40 guesses with the bonds half made, and refined the lowest, which it also tried at 24 other places. Another learned potential climbed from 32 copies of the lowest tops. DFT tried 2 of the lowest paths, and a lower one may exist. Moves between sites and conformers are taken to be faster than the step. One calculator jumped between all these structures, which is the likely cause of any warning on its trajectory's energy.", "known_errors": ["Against 15 barriers of small molecules on Ru, Rh, Ir and NiAl, derived from measurements (three are those of functionals that match molecular beams, one of them RPBE), the mean absolute error was 0.41 eV (46% of the mean size) in rev-vdW-DF2, 0.50 (55%) in r²SCAN+rVV10, 0.35 (39%) in optB88-vdW and 0.16 (18%) in RPBE. On average rev-vdW-DF2 put the 7 from the gas 0.56 eV (77%) too low, the 5 splittings on the surface 0.29 eV (31%) too low and the 3 recombinations 0.28 eV (22%) too high. In rev-vdW-DF2, 29 differences between them of over 0.2 eV (0.87 on average) were 58% off, and 86% had the right sign. So rev-vdW-DF2 missed our pass mark (0.2 eV and 25%, with differences under 50% off and 85% right in sign). RPBE met it. Trends between faces are barely tested. No measured case had a halogen, a precursor or a large ligand, or was on Mo or a silicide.", "A random 162 steps were searched again on PET-MAD alone, about three times as hard and from another seed. In rev-vdW-DF2 its top was over 0.1 eV lower (about 14% of a typical barrier) in 24, and that much higher in 11. Only 10 of the lower ones were converged saddles that lead to the products, and those were at most 0.5 eV lower.", "As a test of the program alone, VASP made r²SCAN+rVV10 single points on the same structures for 1099 steps of smaller fragments without spin. Its barriers differed from our DFT code's by a mean 0.004 eV (0.6% of their mean size), and by at most 0.03."], "outcome": "The top is a saddle that was converged on DFT's forces, with a negative curvature along its mode. DFT relaxations from its two sides gave the structures before and after it. Those could stop at 0.05 eV/Å, so either may be a shelf and no true minimum.", "top_above_the_reactants_eV": {"rev-vdW-DF2": 1.55, "r²SCAN+rVV10": 1.51, "optB88-vdW": 1.61, "RPBE": 1.61, "range": "0.10 eV, 6% of their mean size (0.10 eV without RPBE)"}, "reaction_energy_eV": {"rev-vdW-DF2": 0.34, "r²SCAN+rVV10": 0.23, "optB88-vdW": 0.35, "RPBE": 0.38, "range": "0.15 eV, 46% of their mean size (0.12 eV without RPBE)", "signs": "agree"}, "rates": {"about": "By transition-state theory, at kT/h over the highest in free energy of the top and the two sides, with no tunnelling, diffusion or count of equivalent paths. Where two fragments meet, a constant is per site, and is to be multiplied by both coverages. The adsorbate's atoms vibrate harmonically on a rigid slab, with imaginary modes and those under 50 cm⁻¹ raised to that, which understates the entropy of what is loosely bound.", "°C": [200, 300, 400], "forward": {"rev-vdW-DF2_zero_point_change_to_the_top_eV": -0.16, "rev-vdW-DF2_prefactor_over_the_top_at_300_°C_per_s": "1.1e+13", "log10_rate_constant_per_s": {"rev-vdW-DF2": [-1.7, 0.9, 2.8], "r²SCAN+rVV10": [-1.4, 1.2, 3.0], "optB88-vdW": [-2.4, 0.3, 2.3], "RPBE": [-2.4, 0.3, 2.3], "range": [1.0, 0.9, 0.7], "range_without_RPBE": [1.0, 0.9, 0.7]}}, "backward": {"rev-vdW-DF2_zero_point_change_to_the_top_eV": -0.16, "rev-vdW-DF2_prefactor_over_the_top_at_300_°C_per_s": "7.3e+12", "log10_rate_constant_per_s": {"rev-vdW-DF2": [1.7, 3.7, 5.1], "r²SCAN+rVV10": [0.8, 2.9, 4.5], "optB88-vdW": [1.1, 3.2, 4.7], "RPBE": [1.4, 3.4, 4.8], "range": [0.9, 0.8, 0.6], "range_without_RPBE": [0.9, 0.8, 0.6]}}}, "in_rev-vdW-DF2": {"apart": {"CHCHCCHC*": "C to 3 Ni (×3); C to 1 Ni (×2)", "O*": "O to 3 Ni", "CCHCCHC*": "C to 3 Ni (×3); C to 1 Ni (×2)", "OH*": "O to 3 Ni"}, "along_the_path": {"before": {"eV_against_the_top_on_the_structures_mesh": -1.26, "parting_C7–H8_Å": 1.11, "forming_H8–O9_Å": 2.74, "bonded": "C to 3 Ni (×3); C to 1 Ni (×2); O to 3 Ni"}, "top": {"eV_against_the_top_on_the_structures_mesh": 0.0, "parting_C7–H8_Å": 1.37, "forming_H8–O9_Å": 1.27, "bonded": "C to 3 Ni (×3); C to 1 Ni (×2); O to 3 Ni"}, "after": {"eV_against_the_top_on_the_structures_mesh": -0.95, "parting_C7–H8_Å": 3.97, "forming_H8–O9_Å": 0.97, "bonded": "C to 3 Ni (×3); C to 1 Ni (×2); O to 3 Ni"}}, "at_the_top": {"bonds_to_the_slab_Å": {"C1–Ni(s)": [1.83, 1.84, 1.93], "C2–Ni(s)": [2.09], "C4–Ni(s)": [1.92, 2.19, 2.23], "C5–Ni(s)": [2.06], "C7–Ni(s)": [1.92, 1.96, 1.98], "O9–Ni(s)": [1.87, 1.91, 2.04]}, "own_bonds_Å": {"C1–C2": 1.42, "C2–H3": 1.1, "C2–C4": 1.45, "C4–C5": 1.44, "C5–H6": 1.1, "C5–C7": 1.43, "C7–H8": 1.37}, "bader_charge_e": -1.74, "bader_charges_e": {"C1": -0.42, "C2": -0.06, "H3": 0.06, "C4": -0.24, "C5": -0.08, "H6": 0.06, "C7": -0.54, "H8": 0.42, "O9": -0.94}, "work_function_eV": {"clean": 5.33, "with_it": 4.89}, "d_band_centre_of_the_bonded_atoms_when_clean_eV": -1.46, "moment_of_the_cell_μB": {"clean": 41.45, "with_it": 38.55}, "largest_move_of_a_slab_atom_Å": 0.17, "wavenumbers_cm-1": "1576i 221 229 256 274 332 367 396 425 452 462 475 496 563 594 799 835 879 1045 1095 1129 1183 1252 1284 1322 2975 2990", "structure_Å": "C1 0.00 0.00 1.21; C2 -1.11 0.31 2.03; H3 -1.04 0.99 2.89; C4 -2.39 -0.15 1.55; C5 -3.64 0.38 2.03; H6 -3.65 1.09 2.88; C7 -4.86 0.03 1.37; H8 -5.69 -1.01 1.72; O9 -6.26 -2.07 1.32; Ni(s) 0.05 -1.39 0.02; Ni(s) -1.22 0.88 0.02; Ni(s) 1.28 0.78 0.14; Ni(s) -2.41 -1.38 0.07; Ni(s) -3.67 0.87 0.04; Ni(s) -4.84 -1.39 0.02; Ni(s) -6.14 0.80 0.17; Ni(s) -6.13 -3.53 0.10; Ni(s) -7.43 -1.39 0.03"}}, "run_times": ["a search for a fragment's poses with the learned potential PET-MAD (72 atoms): 606 s on 16 vCPUs (AMD EPYC).", "a search for a step's saddles with the learned potential PET-MAD (73 atoms): 1,251 s on 16 vCPUs (AMD EPYC).", "rev-vdW-DF2 search for a saddle and its ends in our DFT code, with the learned potential PET-MAD choosing the steps (73 atoms): 2,232 s on 16 vCPUs (Intel Xeon).", "rev-vdW-DF2 relaxation of a slab in our DFT code (64 atoms): 78 s on 16 vCPUs (AMD EPYC).", "rev-vdW-DF2 single point on a slab in our DFT code, with a search for lower electronic states, 3 runs (64 to 73 atoms): 145 to 319 s each on 16 vCPUs (AMD EPYC, Intel Xeon).", "r²SCAN+rVV10 single point on a slab in our DFT code, with a search for lower electronic states, 2 runs (64 to 73 atoms): 411 to 550 s each on 16 vCPUs (AMD EPYC, Intel Xeon).", "optB88-vdW single point on a slab in our DFT code, with a search for lower electronic states, 2 runs (64 to 73 atoms): 158 to 374 s each on 16 vCPUs (AMD EPYC, Intel Xeon).", "RPBE single point on a slab in our DFT code, with a search for lower electronic states, 2 runs (64 to 73 atoms): 164 to 316 s each on 16 vCPUs (AMD EPYC, Intel Xeon).", "searches for saddles and their ends with a learned potential, and not DFT (73 atoms): 13 s on one shared H100.", "rev-vdW-DF2 force constants of an adsorbate by finite differences in our DFT code, 2 runs (73 atoms): 430 to 804 s each on 16 vCPUs (AMD EPYC)."]}